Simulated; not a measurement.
{"formula": "Mg15In4Ga", "space_group": "P4/mmm", "property": "relaxed structure and formation energy", "method": {"name": "r²SCAN", "program": "dft", "known_error": "On alloys and other crystals with few anions or none in our tests, it missed measured formation enthalpies by 0.05 eV per atom and volumes by 1.5% on average. Its competing phases and elements may have used any of our builds. Put on one zero, their energies agreed within 0.13 meV per atom in nine of ten, but about one magnetic run in fifty ended in another state."}, "notes": ["A learned potential took the relaxation's first steps, and DFT finished it. No distortion of lower symmetry was looked for, except any that an order of spins or orbitals brings, so the crystal may be unstable against one.", "The hull is built from a list of measured and predicted phases of these elements, in the same method. Most of those were relaxed by a learned potential and then loosely by DFT, which in a few left the potential's cell as it was.", "The states at the Fermi level are averaged over about 0.1 eV.", "A label such as Mg1 counts that element's sites, in the structure's order.", "The formation energy is relative to hcp Mg, tetragonal In and α-Ga.", "Our list of phases has no other structure of this formula, so none was compared."], "values": {"formation_energy_eV_per_atom": -0.102, "energy_above_hull_meV_per_atom": 12, "cohesive_energy_eV_per_atom": 2.01, "band_gap_eV": 0.0, "states_at_fermi_level_per_eV_per_atom": 0.4, "unenhanced_sommerfeld_coefficient_mJ_per_K2_per_mol_of_atoms": 0.94, "density_g_per_cm3": 3.4, "volume_Å3_per_atom": 21.82, "magnetic_order": "none", "dimensions_of_bonding": 3, "is_polar": false, "nearest_neighbours_Å": {"Mg–Ga": 3.04, "Mg–Mg": 3.04, "Mg–In": 3.14}, "neighbours": {"Mg1": "8 Mg at 3.04 Å and 4 Ga at 3.14 Å [cuboctahedron]", "Mg2, Mg3, Mg4 and Mg6": "8 Mg at 3.14 to 3.16 Å and 4 In at 3.14 to 3.16 Å [cuboctahedron]", "Mg5": "8 Mg (2 at 3.04, 4 at 3.14 and 2 at 3.16 Å), 2 Ga at 3.04 Å and 2 In at 3.17 Å [cuboctahedron]", "In1 and In2": "12 Mg at 3.14 to 3.17 Å [cuboctahedron]", "Ga": "12 Mg (8 at 3.04 and 4 at 3.14 Å) [cuboctahedron]"}, "lowest_mixture_of_other_formulas": [{"formula": "Mg3In", "space_group": "Pm-3m", "share_of_atoms": 0.8, "formation_energy_eV_per_atom": -0.111, "structure_is_from": "the Materials Project"}, {"formula": "Mg5Ga2", "space_group": "Ibam", "share_of_atoms": 0.175, "formation_energy_eV_per_atom": -0.142, "structure_is_from": "the Materials Project"}, {"formula": "Mg", "share_of_atoms": 0.025}], "energy_above_that_mixture_meV_per_atom": 12}, "structure": {"cell": {"a": 4.439, "c": 22.141}, "sites": [["Mg", "1a", 0, 0, 0], ["Mg", "2e", 0, 0.5, 0.5], ["Mg", "2g", 0, 0, 0.1957], ["Mg", "2g", 0, 0, 0.3986], ["Mg", "4i", 0, 0.5, 0.0941], ["Mg", "4i", 0, 0.5, 0.2972], ["In", "2h", 0.5, 0.5, 0.1961], ["In", "2h", 0.5, 0.5, 0.3985], ["Ga", "1c", 0.5, 0.5, 0]], "relaxed_in": "r²SCAN", "before_relaxation": {"source": "a calculated one from the Alexandria database", "space_group": "P4/mmm", "cell": {"a": 4.526, "c": 21.741}, "sites": [["Mg", "1a", 0, 0, 0], ["Mg", "2e", 0, 0.5, 0.5], ["Mg", "2g", 0, 0, 0.1961], ["Mg", "2g", 0, 0, 0.3987], ["Mg", "4i", 0, 0.5, 0.0946], ["Mg", "4i", 0, 0.5, 0.2975], ["In", "2h", 0.5, 0.5, 0.1962], ["In", "2h", 0.5, 0.5, 0.3988], ["Ga", "1c", 0.5, 0.5, 0]]}}, "notes_on_the_results": {"notes": ["The relaxed crystal is itself among the listed phases, one from Alexandria.", "No moments survive from a start with parallel spins."]}, "run_times": {"relaxation_and_ground_state": ["The learned potential PET-MAD, first guess at the structure, which DFT may not use (20 atoms): 7 s on 4 vCPUs (AMD EPYC).", "r²SCAN single point, 3 runs (20 atoms): from 9 s (72 k-points, light settings) to 24 s (25 k-points, spin-polarised) on 4 vCPUs (Intel Xeon), summing to 49 s.", "r²SCAN single point (20 atoms, 484 k-points): 36 s on 16 vCPUs (Intel Xeon).", "r²SCAN relaxation (20 atoms, 98 k-points, 4 steps): 14 s on 16 vCPUs (Intel Xeon).", "r²SCAN single point with band energies (20 atoms, 98 k-points, bands at 75 k-points): 8 s on 16 vCPUs (AMD EPYC).", "Together these used 19 vCPU-minutes."]}}